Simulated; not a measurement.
{"formula": "Ce2NCl2F", "space_group": "Ibam", "property": "orbital make-up of the electronic states", "method": {"name": "r²SCAN+U (U = 1 eV on Ce), with Löwdin's projections of the states", "program": "dft", "known_error": "We haven't tested it with a U on an f shell, and without a U another choice of orbitals often changes a share by 10 to 60% of itself, and typically moves a centre by 0.1 eV, or by 0.3 for an early metal's d and 0.7 for a metal's p."}, "notes": ["The DFT code projects the states on free atoms' orbitals, made orthogonal by Löwdin's method, and our own script averages over energy, so counts and shares are approximate.", "A shell's centre is the mean energy of the middle 80% of its filled states, over all its element's atoms, and its marks are the means around their 10% and 90% points. Its count includes its share of the bonds, so a formally empty shell has one too.", "What a shell has below the lowest energy that is counted, as in the 2s bands of N, O and F, is left out, so its count can be short.", "Energies are from the valence-band top, and states are counted down to −12 eV. A shell may have gaps between its marks, so its centre is a mean and needn't be a level. Weight in a distant band can pull a mark far out, and the centre too.", "The U lowers the filled states of the shell that it acts on and raises the empty ones, so these figures depend on its size.", "The shares of the highest filled and the lowest empty state are means over any states that are degenerate with them. Those within 0.3 eV can differ, since a flatter band nearby can outweigh that state.", "The rest of the states lies in shells that aren't named, such as most elements' outer s, or in no orbital, as between the atoms. Most metals' empty p shells aren't projected on, so their neighbours' counts and shares take in part of that weight.", "The d shell of Ce is wide enough to take in part of the neighbours' states, so its weight in the filled states can be too high.", "These states are calculated without spin–orbit coupling, which would split Ce 4f.", "The remaining notes are on the crystal's structure and ground state.", "In our tests on UO₂, CeO₂ and CeF₃, the gap in r²SCAN+U was about 1 to 3 eV too narrow (against the measured gaps in Chen and Kaltsoyannis, J. Phys. Chem. C 126, 11426, 2022; Lukens et al., Chemical Science, 2023; and Itoh et al., Journal of Luminescence, 2009).", "r²SCAN+U can choose the wrong magnetic order, or give one to a crystal that really has none."], "caution": "The crystal's structure or ground state is in some doubt; see the notes after the results.", "structure": {"cell": {"a": 5.887, "b": 13.796, "c": 5.86}, "sites": [["Ce", "8j", 0.2154, 0.0904, 0], ["N", "4a", 0, 0, 0.25], ["Cl", "8j", 0.2261, 0.3168, 0], ["F", "4b", 0.5, 0, 0.25]], "relaxed_in": "r²SCAN+U (U = 1 eV on Ce)", "starting_structure": "a calculated one, made by putting other elements into a structure from the Materials Project or the Crystallography Open Database and relaxing it with the learned potential PET-OMat"}, "values": {"filled_shells": {"Ce 5d": {"electrons_per_atom": 1.3, "centre_eV": -3.91, "lower_mark_eV": -7.4, "upper_mark_eV": -2.0}, "Ce 4f": {"electrons_per_atom": 1.2, "centre_eV": -0.27, "lower_mark_eV": -2.5, "upper_mark_eV": 0.0}, "N 2p": {"electrons_per_atom": 3.8, "centre_eV": -2.21, "lower_mark_eV": -3.0, "upper_mark_eV": -1.8}, "Cl 3p": {"electrons_per_atom": 5.5, "centre_eV": -4.6, "lower_mark_eV": -5.5, "upper_mark_eV": -3.7}, "F 2p": {"electrons_per_atom": 5.5, "centre_eV": -6.81, "lower_mark_eV": -7.1, "upper_mark_eV": -5.9}}, "shares_within_0.3_eV_of_the_valence_band_top_percent": {"Ce 4f": 98, "Ce 5d": 1, "Cl 3p": 1}, "shares_within_0.3_eV_of_the_conduction_band_bottom_percent": {"Ce 4f": 66, "Ce 5d": 29, "the rest": 4}, "shares_of_the_highest_filled_state_percent": {"Ce 4f": 98, "Cl 3p": 1, "Ce 5d": 1}, "shares_of_the_lowest_empty_state_percent": {"Ce 4f": 47, "Ce 5d": 45, "the rest": 8}}, "ground_state": {"method": "r²SCAN+U", "program": "dft", "energy_above_hull_meV_per_atom": 0, "magnetic_order": "antiferromagnetic", "kind_of_order_is_decided_in_this_method": false}, "notes_on_the_results": {"notes": ["The remaining notes are on the crystal's structure and ground state.", "The magnetic order is undecided, since the lowest states are too close to rank with confidence.", "The electrons with a U may settle in several states, and this is the lowest that a search found in this cell."]}, "run_times": {"this_property": ["r²SCAN+U single point with density of states (24 atoms, 75 k-points, 400-point k-mesh for the density of states, spin-polarised): 5.8 min on 16 vCPUs (Intel Xeon)."]}}